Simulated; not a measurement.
{"material": "amorphous Sc₀.₆Ti₀.₄O₁.₇ on GaN", "family": "amorphous insulators on GaN and silicon carbide", "design": {"channel": "GaN", "host": "Sc", "guest": "Ti", "share": 0.4, "nitrogen": 0}, "what": "one cell of amorphous Sc₀.₆Ti₀.₄O₁.₇", "formula": "Sc24Ti16O68", "method": "Quenched from the melt with the learned potential PET-MAD, which also gave the vibrations, and relaxed with its cell in r²SCAN (our DFT code). The gap with vibrations is from one snapshot, so its difference from the gap at rest is noisy. A gap is at Γ. It passes over one filled level for every 20 anions, and up to as many empty ones that are spread over fewer than ten atoms. The optical permittivity is from r²SCAN in VASP.", "check_against_measurements": {"summary": "Barriers for holes were compared with 18 photoemission values from three groups, mostly of simple oxides on GaN. A change of insulator within one group's values was 0.63 eV off, against 1.03 eV for predicting no change, but among the metal oxides alone it was hardly better than predicting no change. Barriers for electrons failed the same check (1.6 eV off, no better than no change), and oxynitrides, the interface's own dipole and the other properties are unchecked.", "properties": {"barrier for holes": {"bar": "missed, with an error in a change of 0.63 eV, where 0.5 was allowed and predicting no change gives 1.03", "least_change_taken_as_resolved": "0.65 eV"}}, "failed": {"barrier for electrons": "an error in a change of 1.63 eV, against a bar of 0.50 and 1.60 for predicting no change"}}, "known_limit": "Against 12 measured cases on GaN and SiC, ten of this method's conduction edges were within about 0.8 eV, as often high as low. MgO's was about 3 eV too low, and that of an oxide of Al and Ti 1.5 eV too high. So a change in the barrier for electrons between insulators was no better than predicting none.", "caveats": ["By our own rule, a cell is partly crystallised if its cations' strongest Bragg peak is over half a perfect crystal's. Glassy ones have 0.15 to 0.4 of it, and some lie between.", "The hybrid's gaps of these glasses can miss those of real films by about 2 eV either way. Silica's is 9.9 eV against a measured 8.9 (Afanas'ev and Stesmans, 2000), and MgO's barriers on GaN are 2.3 eV for holes and 0.1 for electrons, against a measured 1.2 and 2.8 (Supardan and colleagues, 2019)."], "quench_ps": 14.1, "partly_crystallised": false, "density_g_cm3": 3.611, "optical_permittivity_zz": 4.497, "gap_ev": {"r2scan": 3.47, "hse06": 4.664, "dielectric_dependent_pbe0": 5.169, "dielectric_dependent_pbe0_with_vibrations": 5.056}, "cations": {"Sc": {"anions_around": 6.083, "median_bond_angstrom": 2.127}, "Ti": {"anions_around": 5.625, "median_bond_angstrom": 1.925}}, "largest_force_left_ev_angstrom": 0.041, "structure_from_learned_potential": {"lattice_angstrom": [[11.066, 0.0, 0.0], [0.0, 11.066, 0.0], [0.0, 0.0, 11.066]], "sites_fractional": [["Sc", 0.2421, 0.0356, 0.06], ["O", 0.8144, 0.8173, 0.7456], ["O", 0.2756, 0.3485, 0.4933], ["Sc", 0.9481, 0.7123, 0.8023], ["Ti", 0.3472, 0.1341, 0.8061], ["O", 0.0831, 0.3529, 0.9938], ["O", 0.0139, 0.315, 0.7205], ["Ti", 0.1706, 0.4583, 0.4012], ["O", 0.2216, 0.5144, 0.6995], ["O", 0.3409, 0.9267, 0.1683], ["O", 0.0651, 0.5775, 0.8632], ["O", 0.1638, 0.3583, 0.2778], ["O", 0.0643, 0.5904, 0.3446], ["O", 0.1774, 0.0751, 0.8847], ["Ti", 0.9413, 0.0103, 0.5561], ["Sc", 0.1629, 0.9218, 0.7972], ["Ti", 0.3367, 0.7593, 0.3724], ["O", 0.0387, 0.9206, 0.4407], ["Sc", 0.4217, 0.835, 0.7891], ["Sc", 0.3104, 0.2297, 0.3424], ["O", 0.0115, 0.8628, 0.9031], ["Sc", 0.2468, 0.5964, 0.9059], ["Sc", 0.9653, 0.5074, 0.0041], ["Ti", 0.4979, 0.2195, 0.0183], ["O", 0.6751, 0.7476, 0.5556], ["O", 0.0118, 0.6609, 0.1278], ["O", 0.5956, 0.8592, 0.7823], ["Ti", 0.8964, 0.5797, 0.2686], ["O", 0.7802, 0.0466, 0.696], ["O", 0.9004, 0.4505, 0.1689], ["O", 0.6675, 0.5223, 0.5734], ["O", 0.4411, 0.205, 0.658], ["Sc", 0.8207, 0.6363, 0.5466], ["Sc", 0.4231, 0.4915, 0.2284], ["O", 0.2175, 0.136, 0.2107], ["Ti", 0.3851, 0.8112, 0.0636], ["O", 0.8642, 0.5476, 0.7139], ["O", 0.0944, 0.9409, 0.1304], ["O", 0.2249, 0.7082, 0.505], ["Ti", 0.8063, 0.9018, 0.3276], ["Sc", 0.6976, 0.7692, 0.9062], ["O", 0.3492, 0.9244, 0.936], ["Sc", 0.357, 0.3771, 0.6685], ["Sc", 0.0694, 0.2297, 0.864], ["Ti", 0.5038, 0.5259, 0.9364], ["Ti", 0.5446, 0.626, 0.5258], ["O", 0.5059, 0.1434, 0.8711], ["Sc", 0.1903, 0.6417, 0.1872], ["O", 0.3298, 0.9146, 0.42], ["O", 0.7617, 0.9413, 0.9502], ["Ti", 0.9952, 0.827, 0.0735], ["Sc", 0.1833, 0.9819, 0.3223], ["Sc", 0.6835, 0.9635, 0.1138], ["O", 0.2716, 0.505, 0.0828], ["Sc", 0.1175, 0.2475, 0.5704], ["O", 0.5731, 0.815, 0.0643], ["O", 0.2349, 0.2475, 0.7406], ["O", 0.6885, 0.3238, 0.7386], ["O", 0.6336, 0.5774, 0.8471], ["O", 0.3261, 0.9919, 0.7102], ["O", 0.6679, 0.2431, 0.4822], ["O", 0.3988, 0.318, 0.1947], ["O", 0.8912, 0.7408, 0.3792], ["O", 0.5764, 0.362, 0.9911], ["O", 0.2241, 0.7361, 0.0319], ["O", 0.5473, 0.5516, 0.104], ["O", 0.8637, 0.8711, 0.1597], ["O", 0.9273, 0.1217, 0.8953], ["O", 0.5688, 0.003, 0.5872], ["O", 0.8405, 0.5106, 0.4118], ["Ti", 0.2995, 0.6505, 0.6362], ["O", 0.4959, 0.7381, 0.4025], ["O", 0.4603, 0.1397, 0.3843], ["Ti", 0.8724, 0.9905, 0.8318], ["Ti", 0.6833, 0.8955, 0.6391], ["O", 0.4427, 0.7383, 0.6346], ["O", 0.5539, 0.5308, 0.3647], ["O", 0.173, 0.7897, 0.3018], ["O", 0.8003, 0.9392, 0.4945], ["O", 0.8521, 0.6783, 0.9469], ["O", 0.8133, 0.4255, 0.9454], ["O", 0.3263, 0.2035, 0.9908], ["O", 0.5771, 0.1165, 0.1219], ["O", 0.0577, 0.4169, 0.5177], ["O", 0.7648, 0.0545, 0.2714], ["O", 0.0029, 0.6859, 0.5904], ["Sc", 0.6339, 0.1772, 0.6464], ["Sc", 0.688, 0.4128, 0.4219], ["O", 0.4195, 0.5279, 0.5845], ["O", 0.3863, 0.4528, 0.8518], ["O", 0.6714, 0.3363, 0.2513], ["O", 0.6618, 0.8553, 0.2828], ["Sc", 0.2258, 0.3259, 0.1042], ["O", 0.0197, 0.9743, 0.6996], ["Sc", 0.5856, 0.6991, 0.2327], ["Sc", 0.0391, 0.4852, 0.6846], ["Ti", 0.7458, 0.457, 0.7976], ["Sc", 0.7124, 0.4428, 0.1142], ["O", 0.7466, 0.6153, 0.2041], ["O", 0.4248, 0.6806, 0.9197], ["O", 0.391, 0.7011, 0.2042], ["O", 0.2936, 0.5624, 0.3402], ["Sc", 0.3952, 0.0498, 0.5296], ["O", 0.2221, 0.1173, 0.465], ["O", 0.9707, 0.1563, 0.5138], ["Ti", 0.0538, 0.7442, 0.4375], ["Sc", 0.6262, 0.1701, 0.3117], ["O", 0.2429, 0.749, 0.7679]]}, "structure_after_r2scan": {"lattice_angstrom": [[11.178, 0.174, 0.138], [0.174, 11.146, -0.01], [0.138, -0.01, 10.828]], "sites_fractional": [["Sc", 0.255, 0.0417, 0.0613], ["O", 0.8146, 0.8159, 0.7451], ["O", 0.2781, 0.3486, 0.4904], ["Sc", 0.9512, 0.7135, 0.802], ["Ti", 0.3466, 0.1416, 0.8001], ["O", 0.085, 0.3536, 0.9942], ["O", 0.0109, 0.3136, 0.7256], ["Ti", 0.171, 0.4579, 0.4038], ["O", 0.2186, 0.5171, 0.688], ["O", 0.3437, 0.9231, 0.1763], ["O", 0.0673, 0.577, 0.8614], ["O", 0.1656, 0.3651, 0.2738], ["O", 0.0649, 0.5906, 0.3502], ["O", 0.177, 0.0795, 0.8899], ["Ti", 0.936, 0.0116, 0.5628], ["Sc", 0.1629, 0.9251, 0.8043], ["Ti", 0.3313, 0.7643, 0.3641], ["O", 0.0376, 0.9203, 0.4456], ["Sc", 0.4212, 0.8345, 0.7871], ["Sc", 0.3149, 0.2304, 0.3398], ["O", 0.0121, 0.8594, 0.9118], ["Sc", 0.2443, 0.5995, 0.9057], ["Sc", 0.9624, 0.5084, 0.0016], ["Ti", 0.4999, 0.2243, 0.0112], ["O", 0.6726, 0.7523, 0.5506], ["O", 0.013, 0.6461, 0.1283], ["O", 0.5933, 0.8542, 0.7831], ["Ti", 0.8971, 0.5778, 0.2653], ["O", 0.7788, 0.0447, 0.7028], ["O", 0.8981, 0.4455, 0.1693], ["O", 0.6662, 0.5287, 0.5766], ["O", 0.4371, 0.2076, 0.6531], ["Sc", 0.8193, 0.6371, 0.5474], ["Sc", 0.4289, 0.4905, 0.2317], ["O", 0.2242, 0.1429, 0.2114], ["Ti", 0.3858, 0.8077, 0.066], ["O", 0.8643, 0.5443, 0.711], ["O", 0.1093, 0.9592, 0.132], ["O", 0.2234, 0.7168, 0.5034], ["Ti", 0.8122, 0.8984, 0.3218], ["Sc", 0.7002, 0.7649, 0.9046], ["O", 0.3416, 0.9177, 0.9376], ["Sc", 0.3545, 0.3815, 0.6623], ["Sc", 0.0598, 0.2265, 0.8715], ["Ti", 0.5013, 0.5259, 0.934], ["Ti", 0.5434, 0.6306, 0.5237], ["O", 0.5111, 0.1464, 0.8601], ["Sc", 0.1871, 0.6303, 0.1919], ["O", 0.321, 0.916, 0.4223], ["O", 0.7607, 0.932, 0.9603], ["Ti", 0.0356, 0.8273, 0.0831], ["Sc", 0.1794, 0.9882, 0.3246], ["Sc", 0.6663, 0.964, 0.1162], ["O", 0.2754, 0.5063, 0.0757], ["Sc", 0.1162, 0.2443, 0.5715], ["O", 0.5639, 0.813, 0.0627], ["O", 0.2324, 0.2514, 0.7391], ["O", 0.6886, 0.3257, 0.7343], ["O", 0.6307, 0.578, 0.8463], ["O", 0.3274, 0.9948, 0.7111], ["O", 0.6623, 0.2435, 0.4854], ["O", 0.4022, 0.3199, 0.1897], ["O", 0.8897, 0.7381, 0.3874], ["O", 0.5757, 0.3642, 0.9847], ["O", 0.2066, 0.7415, 0.0395], ["O", 0.5505, 0.5511, 0.1033], ["O", 0.9029, 0.8638, 0.1774], ["O", 0.9196, 0.1192, 0.906], ["O", 0.5691, 0.0044, 0.5897], ["O", 0.8414, 0.5089, 0.4132], ["Ti", 0.2972, 0.6527, 0.6328], ["O", 0.4896, 0.7424, 0.3964], ["O", 0.4621, 0.1362, 0.3808], ["Ti", 0.8709, 0.9894, 0.8409], ["Ti", 0.6848, 0.8956, 0.6385], ["O", 0.4399, 0.7376, 0.6329], ["O", 0.5583, 0.534, 0.3641], ["O", 0.1665, 0.7895, 0.2951], ["O", 0.8015, 0.9426, 0.4932], ["O", 0.8474, 0.6643, 0.9391], ["O", 0.8146, 0.4208, 0.9421], ["O", 0.3317, 0.2066, 0.9833], ["O", 0.5703, 0.1199, 0.119], ["O", 0.0571, 0.4102, 0.5182], ["O", 0.7565, 0.0483, 0.2616], ["O", 0.0029, 0.6843, 0.5957], ["Sc", 0.6277, 0.1764, 0.6564], ["Sc", 0.6913, 0.4126, 0.4267], ["O", 0.4205, 0.5306, 0.5799], ["O", 0.386, 0.4584, 0.8438], ["O", 0.671, 0.3374, 0.2526], ["O", 0.674, 0.8452, 0.2697], ["Sc", 0.2292, 0.3304, 0.0991], ["O", 0.0164, 0.9744, 0.7085], ["Sc", 0.5864, 0.6965, 0.2296], ["Sc", 0.0379, 0.4823, 0.6873], ["Ti", 0.7455, 0.4564, 0.7948], ["Sc", 0.7149, 0.4419, 0.1125], ["O", 0.7476, 0.6124, 0.2014], ["O", 0.4169, 0.6806, 0.9232], ["O", 0.387, 0.6938, 0.1992], ["O", 0.2935, 0.5601, 0.3421], ["Sc", 0.3971, 0.0459, 0.5269], ["O", 0.2238, 0.1201, 0.4649], ["O", 0.972, 0.1537, 0.518], ["Ti", 0.0503, 0.7448, 0.4401], ["Sc", 0.6272, 0.1735, 0.3137], ["O", 0.2408, 0.7508, 0.7689]]}, "run_times": ["r²SCAN and HSE06 on the channel's crystal in our DFT code (4 atoms): 11 s on 16 vCPUs (Intel Xeon).", "melt, quench and vibrations of the glass with PET-MAD, 6 runs (108 atoms): 1,281 to 2,616 s each on 4 vCPUs (AMD EPYC, Intel Xeon).", "r²SCAN relaxation of the glass in our DFT code, 6 runs (108 atoms): 129 to 663 s each on 16 vCPUs (AMD EPYC, Intel Xeon).", "levels of the glass in our DFT code, once with HSE06 and twice with dielectric-dependent PBE0, 6 runs (108 atoms): 391 to 522 s each on 16 vCPUs (AMD EPYC, Intel Xeon).", "melt and quench of the insulator on the channel with PET-MAD, 10 runs (285 atoms): 726 to 2,627 s each on 16 vCPUs (AMD EPYC, Intel Xeon).", "r²SCAN relaxation of the stack in our DFT code, 10 runs (375 atoms): 384 to 716 s each on 16 vCPUs (AMD EPYC, Intel Xeon)."]}